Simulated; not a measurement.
{"formula": "EuCd2P2", "space_group": "P-3m1", "property": "formation and cohesive energy", "units": {"formation energy": "eV per atom", "cohesive energy": "eV per atom"}, "notes": ["These energies are for 0 K, without zero-point motion, and without spin–orbit coupling unless their method names it.", "The starting structure is a calculated one from the Materials Project, with 5 atoms in the primitive cell.", "Each ground state has the lowest of a few collinear magnetic orders, which needn't be the real crystal's.", "A method without structure_from relaxed the crystal itself. Its time sums all of its runs on this crystal, with any search of magnetic orders. A method with structure_from starts from that ground state, whose runs its time leaves out, and so does one with relaxed_again_from, which then relaxes the crystal by its own method. Runs on elements and free atoms, which many crystals share, are mostly left out too. Machines differ, so like runs' times can differ severalfold. K-points are counted before symmetry."], "calculated": {"the local density approximation": [{"method": "LDA", "program": "our DFT code", "notes": ["Its PAW files were made for PBE, and in tests two programs' LDA formation energies typically differed by 0.01 eV per atom, and by 0.02 in oxides."], "values": {"formation energy": -0.661}, "magnetic_order": "ferromagnetic", "vCPU_hours": 0.48, "longest_run": "Our DFT code, LDA single point (20 atoms, 144 k-points, spin-polarised, light settings): 22 s on 16 vCPUs (AMD EPYC)", "notes_on_the_results": {"notes": ["Its formation energy is from bcc Eu (space group Im-3m, antiferromagnetic in LDA), hcp Cd (space group P6_3/mmc) and black P (space group Cmce; measured enthalpies usually start from red P or else from white P, which lies higher)."]}}], "GGAs": [{"method": "AM05", "program": "VASP 6.6.1", "values": {"formation energy": -0.628}, "magnetic_order": "ferromagnetic, undecided", "notes_on_the_results": {"notes": ["Its formation energy is from hcp Eu (space group P6_3/mmc, ferromagnetic in AM05; AM05 puts this form 16 meV per atom lower than bcc Eu), hcp Cd (space group P6_3/mmc) and black P (space group Cmce; measured enthalpies usually start from red P or else from white P, which lies higher)."]}}, {"method": "BLYP", "program": "our DFT code", "values": {"formation energy": -0.631}, "magnetic_order": "ferromagnetic, undecided", "vCPU_hours": 0.26, "longest_run": "Our DFT code, BLYP single point with band energies (5 atoms, 900 k-points, bands at 237 k-points, spin-polarised): 20 s on 16 vCPUs (AMD EPYC)", "notes_on_the_results": {"notes": ["Its formation energy is from bcc Eu (space group Im-3m, antiferromagnetic in BLYP), hcp Cd (space group P6_3/mmc) and black P (space group Cmce; measured enthalpies usually start from red P or else from white P, which lies higher)."]}}, {"method": "PBE", "program": "VASP 6.6.1", "values": {"formation energy": -0.632}, "magnetic_order": "ferromagnetic, undecided", "notes_on_the_results": {"notes": ["Its formation energy is from bcc Eu (space group Im-3m, antiferromagnetic in PBE), hcp Cd (space group P6_3/mmc) and black P (space group Cmce; measured enthalpies usually start from red P or else from white P, which lies higher)."]}}, {"method": "PBE", "program": "our DFT code", "values": {"formation energy": -0.634}, "magnetic_order": "ferromagnetic, undecided", "vCPU_hours": 0.37, "longest_run": "Our DFT code, PBE single point (5 atoms, 1,176 k-points, spin-polarised): 15 s on 4 vCPUs (AMD EPYC)", "notes_on_the_results": {"notes": ["Its formation energy is from bcc Eu (space group Im-3m, antiferromagnetic in PBE), hcp Cd (space group P6_3/mmc) and black P (space group Cmce; measured enthalpies usually start from red P or else from white P, which lies higher)."]}}, {"method": "PBEsol", "program": "our DFT code", "values": {"formation energy": -0.648}, "magnetic_order": "ferromagnetic", "vCPU_hours": 0.39, "longest_run": "Our DFT code, PBEsol single point (5 atoms, 1,176 k-points, spin-polarised): 14 s on 4 vCPUs (AMD EPYC)", "notes_on_the_results": {"notes": ["Its formation energy is from bcc Eu (space group Im-3m, antiferromagnetic in PBEsol), hcp Cd (space group P6_3/mmc) and black P (space group Cmce; measured enthalpies usually start from red P or else from white P, which lies higher)."]}}, {"method": "PBEsol", "program": "VASP 6.6.1", "values": {"formation energy": -0.643}, "magnetic_order": "ferromagnetic, undecided", "notes_on_the_results": {"notes": ["Its formation energy is from hcp Eu (space group P6_3/mmc, ferromagnetic in PBEsol; PBEsol puts this form 12 meV per atom lower than bcc Eu), hcp Cd (space group P6_3/mmc) and black P (space group Cmce; measured enthalpies usually start from red P or else from white P, which lies higher)."]}}, {"method": "revPBE", "program": "our DFT code", "values": {"formation energy": -0.614}, "magnetic_order": "ferromagnetic, undecided", "vCPU_hours": 0.28, "longest_run": "Our DFT code, revPBE single point (10 atoms, 484 k-points, spin-polarised): 19 s on 4 vCPUs (AMD EPYC)", "notes_on_the_results": {"notes": ["Its formation energy is from bcc Eu (space group Im-3m, antiferromagnetic in revPBE), hcp Cd (space group P6_3/mmc) and black P (space group Cmce; measured enthalpies usually start from red P or else from white P, which lies higher)."]}}, {"method": "RPBE", "program": "our DFT code", "values": {"formation energy": -0.607}, "magnetic_order": "ferromagnetic, undecided", "vCPU_hours": 0.33, "longest_run": "Our DFT code, RPBE single point with band energies (5 atoms, 968 k-points, bands at 237 k-points, spin-polarised): 22 s on 16 vCPUs (Intel Xeon)", "notes_on_the_results": {"notes": ["Its formation energy is from hcp Eu (space group P6_3/mmc, ferromagnetic in RPBE; RPBE puts this form 24 meV per atom lower than bcc Eu), hcp Cd (space group P6_3/mmc) and black P (space group Cmce; measured enthalpies usually start from red P or else from white P, which lies higher)."]}}], "GGAs with dispersion forces": [{"method": "BEEF-vdW", "program": "VASP 6.6.1", "values": {"formation energy": -0.613}, "magnetic_order": "ferromagnetic, undecided", "notes_on_the_results": {"notes": ["Its formation energy is from distorted bcc Eu (space group Cmme, antiferromagnetic in BEEF-vdW), hcp Cd (space group P6_3/mmc) and black P (space group Cmce; measured enthalpies usually start from red P or else from white P, which lies higher)."]}}, {"method": "optB86b-vdW", "program": "VASP 6.6.1", "values": {"formation energy": -0.649}, "magnetic_order": "ferromagnetic, undecided", "notes_on_the_results": {"notes": ["Its formation energy is from bcc Eu (space group Im-3m, antiferromagnetic in optB86b-vdW), hcp Cd (space group P6_3/mmc) and black P (space group Cmce; measured enthalpies usually start from red P or else from white P, which lies higher)."]}}, {"method": "optB88-vdW", "program": "VASP 6.6.1", "values": {"formation energy": -0.661}, "magnetic_order": "ferromagnetic, undecided", "notes_on_the_results": {"notes": ["Its formation energy is from bcc Eu (space group Im-3m, antiferromagnetic in optB88-vdW), hcp Cd (space group P6_3/mmc) and black P (space group Cmce; measured enthalpies usually start from red P or else from white P, which lies higher)."]}}, {"method": "PBE+D3", "program": "our DFT code", "values": {"formation energy": -0.646}, "magnetic_order": "ferromagnetic", "vCPU_hours": 0.38, "longest_run": "Our DFT code, PBE+D3 single point (5 atoms, 1,176 k-points, spin-polarised): 14 s on 4 vCPUs (AMD EPYC)", "notes_on_the_results": {"notes": ["Its formation energy is from bcc Eu (space group Im-3m, antiferromagnetic in PBE+D3), hcp Cd (space group P6_3/mmc) and black P (space group Cmce; measured enthalpies usually start from red P or else from white P, which lies higher)."]}}, {"method": "rev-vdW-DF2", "program": "VASP 6.6.1", "values": {"formation energy": -0.643}, "magnetic_order": "ferromagnetic, undecided", "notes_on_the_results": {"notes": ["Its formation energy is from bcc Eu (space group Im-3m, antiferromagnetic in rev-vdW-DF2), hcp Cd (space group P6_3/mmc) and black P (space group Cmce; measured enthalpies usually start from red P or else from white P, which lies higher)."]}}, {"method": "revPBE+D3", "program": "our DFT code", "values": {"formation energy": -0.625}, "magnetic_order": "ferromagnetic", "vCPU_hours": 0.42, "longest_run": "Our DFT code, revPBE+D3 single point (10 atoms, 256 k-points, spin-polarised, light settings): 17 s on 16 vCPUs (Intel Xeon)", "notes_on_the_results": {"notes": ["Its formation energy is from bcc Eu (space group Im-3m, antiferromagnetic in revPBE+D3), hcp Cd (space group P6_3/mmc) and black P (space group Cmce; measured enthalpies usually start from red P or else from white P, which lies higher)."]}}, {"method": "rVV10", "program": "VASP 6.6.1", "values": {"formation energy": -0.616}, "magnetic_order": "ferromagnetic, undecided", "notes_on_the_results": {"notes": ["Its formation energy is from bcc Eu (space group Im-3m, antiferromagnetic in rVV10), hcp Cd (space group P6_3/mmc) and black P (space group Cmce; measured enthalpies usually start from red P or else from white P, which lies higher)."]}}, {"method": "vdW-DF-cx", "program": "VASP 6.6.1", "values": {"formation energy": -0.646}, "magnetic_order": "ferromagnetic, undecided", "notes_on_the_results": {"notes": ["Its formation energy is from bcc Eu (space group Im-3m, antiferromagnetic in vdW-DF-cx), hcp Cd (space group P6_3/mmc) and black P (space group Cmce; measured enthalpies usually start from red P or else from white P, which lies higher)."]}}, {"method": "vdW-DF2", "program": "VASP 6.6.1", "values": {"formation energy": -0.592}, "magnetic_order": "ferromagnetic, undecided", "notes_on_the_results": {"notes": ["Its formation energy is from bcc Eu (space group Im-3m, antiferromagnetic in vdW-DF2), hcp Cd (space group P6_3/mmc) and black P (space group Cmce; measured enthalpies usually start from red P or else from white P, which lies higher)."]}}, {"method": "vdW-DF3-opt2", "program": "VASP 6.6.1", "values": {"formation energy": -0.642}, "magnetic_order": "ferromagnetic, undecided", "notes_on_the_results": {"notes": ["Its formation energy is from bcc Eu (space group Im-3m, antiferromagnetic in vdW-DF3-opt2), hcp Cd (space group P6_3/mmc) and black P (space group Cmce; measured enthalpies usually start from red P or else from white P, which lies higher)."]}}], "meta-GGAs": [{"method": "LAK", "program": "VASP 6.6.1", "values": {"formation energy": -0.731}, "magnetic_order": "ferromagnetic, undecided", "notes_on_the_results": {"notes": ["Its formation energy is from hcp Eu (space group P6_3/mmc, ferromagnetic in LAK; LAK puts this form 55 meV per atom lower than bcc Eu), hcp Cd (space group P6_3/mmc) and black P (space group Cmce; measured enthalpies usually start from red P or else from white P, which lies higher)."]}}, {"method": "r²SCAN", "program": "our DFT code", "values": {"formation energy": -0.758, "cohesive energy": 2.98}, "magnetic_order": "ferromagnetic, undecided", "vCPU_hours": 0.54, "longest_run": "Our DFT code, r²SCAN single point (5 atoms, 972 k-points, spin-polarised): 32 s on 4 vCPUs (Intel Xeon)", "notes_on_the_results": {"notes": ["Its formation energy is from distorted bcc Eu (space group Cmme, antiferromagnetic in r²SCAN), hcp Cd (space group P6_3/mmc) and black P (space group Cmce; measured enthalpies usually start from red P or else from white P, which lies higher)."]}}, {"method": "r²SCAN", "program": "VASP 6.6.1", "values": {"formation energy": -0.758, "cohesive energy": 2.99}, "magnetic_order": "ferromagnetic, undecided", "notes_on_the_results": {"notes": ["Its formation energy is from distorted bcc Eu (space group Cmme, antiferromagnetic in r²SCAN), hcp Cd (space group P6_3/mmc) and black P (space group Cmce; measured enthalpies usually start from red P or else from white P, which lies higher)."]}}, {"method": "r²SCAN+D3", "program": "our DFT code", "values": {"formation energy": -0.769}, "magnetic_order": "ferromagnetic, undecided", "vCPU_hours": 0.55, "longest_run": "Our DFT code, r²SCAN+D3 single point with band energies (5 atoms, 1,176 k-points, bands at 824 k-points, spin-polarised): 27 s on 16 vCPUs (AMD EPYC)", "notes_on_the_results": {"notes": ["Its formation energy is from distorted bcc Eu (space group Cmme, antiferromagnetic in r²SCAN+D3), hcp Cd (space group P6_3/mmc) and black P (space group Cmce; measured enthalpies usually start from red P or else from white P, which lies higher)."]}}, {"method": "r²SCAN+D4", "program": "our DFT code", "values": {"formation energy": -0.762}, "magnetic_order": "ferromagnetic, undecided", "vCPU_hours": 0.65, "longest_run": "Our DFT code, r²SCAN+D4 single point with band energies (5 atoms, 1,176 k-points, bands at 824 k-points, spin-polarised): 34 s on 16 vCPUs (AMD EPYC)", "notes_on_the_results": {"notes": ["Its formation energy is from distorted bcc Eu (space group Cmme, antiferromagnetic in r²SCAN+D4), hcp Cd (space group P6_3/mmc) and black P (space group Cmce; measured enthalpies usually start from red P or else from white P, which lies higher)."]}}, {"method": "r²SCAN+rVV10", "program": "our DFT code", "values": {"formation energy": -0.761, "cohesive energy": 3.19}, "magnetic_order": "ferromagnetic, undecided", "vCPU_hours": 0.67, "longest_run": "Our DFT code, r²SCAN+rVV10 single point with band energies (5 atoms, 1,176 k-points, bands at 824 k-points, spin-polarised): 24 s on 16 vCPUs (AMD EPYC)", "notes_on_the_results": {"notes": ["Its formation energy is from distorted bcc Eu (space group Cmme, antiferromagnetic in r²SCAN+rVV10), hcp Cd (space group P6_3/mmc) and black P (space group Cmce; measured enthalpies usually start from red P or else from white P, which lies higher)."]}}], "hybrid functionals": [{"method": "B3LYP", "program": "our DFT code", "values": {"formation energy": -0.726}, "magnetic_order": "ferromagnetic, undecided", "vCPU_hours": 3.7, "longest_run": "Our DFT code, B3LYP relaxation (10 atoms, 72 k-points, spin-polarised, 6 steps): 4.8 min on 16 vCPUs (Intel Xeon)", "notes_on_the_results": {"notes": ["Its formation energy is from distorted bcc Eu (space group Cmme, antiferromagnetic in the lowest state that our search found in B3LYP), hcp Cd (space group P6_3/mmc) and black P (space group Cmce; measured enthalpies usually start from red P or else from white P, which lies higher)."]}}, {"method": "HSE06", "program": "our DFT code", "values": {"formation energy": -0.706}, "magnetic_order": "ferromagnetic, undecided", "vCPU_hours": 2.5, "longest_run": "Our DFT code, HSE06 relaxation (10 atoms, 72 k-points, spin-polarised, 5 steps): 85 s on 16 vCPUs (AMD EPYC)", "notes_on_the_results": {"notes": ["Its formation energy is from distorted bcc Eu (space group Cmme, antiferromagnetic in the lowest state that our search found in HSE06), hcp Cd (space group P6_3/mmc) and black P (space group Cmce; measured enthalpies usually start from red P or else from white P, which lies higher)."]}}, {"method": "HSE06+D3", "program": "our DFT code", "values": {"formation energy": -0.741}, "magnetic_order": "ferromagnetic, undecided", "vCPU_hours": 3.2, "longest_run": "Our DFT code, HSE06+D3 relaxation (10 atoms, 72 k-points, spin-polarised, 5 steps): 3.6 min on 16 vCPUs (Intel Xeon)", "notes_on_the_results": {"notes": ["Its formation energy is from distorted bcc Eu (space group Cmme, antiferromagnetic in the lowest state that our search found in HSE06+D3), hcp Cd (space group P6_3/mmc) and black P (space group Cmce; measured enthalpies usually start from red P or else from white P, which lies higher)."]}}, {"method": "HSEsol", "program": "our DFT code", "values": {"formation energy": -0.715}, "magnetic_order": "ferromagnetic, undecided", "vCPU_hours": 5.6, "longest_run": "Our DFT code, HSEsol relaxation (10 atoms, 72 k-points, spin-polarised, 5 steps): 5.0 min on 16 vCPUs (AMD EPYC)", "notes_on_the_results": {"notes": ["Its formation energy is from distorted bcc Eu (space group Cmme, antiferromagnetic in the lowest state that our search found in HSEsol), hcp Cd (space group P6_3/mmc) and black P (space group Cmce; measured enthalpies usually start from red P or else from white P, which lies higher)."]}}, {"method": "PBE0", "program": "our DFT code", "values": {"formation energy": -0.719}, "magnetic_order": "ferromagnetic, undecided", "vCPU_hours": 2.6, "longest_run": "Our DFT code, PBE0 single point (10 atoms, 72 k-points, spin-polarised): 2.5 min on 16 vCPUs (AMD EPYC)", "notes_on_the_results": {"notes": ["Its formation energy is from distorted bcc Eu (space group Cmme, antiferromagnetic in the lowest state that our search found in PBE0), hcp Cd (space group P6_3/mmc) and black P (space group Cmce; measured enthalpies usually start from red P or else from white P, which lies higher)."]}}, {"method": "r²SCAN0", "program": "our DFT code", "values": {"formation energy": -0.798}, "magnetic_order": "ferromagnetic, undecided", "vCPU_hours": 3.2, "longest_run": "Our DFT code, r²SCAN0 relaxation (5 atoms, 144 k-points, spin-polarised, 5 steps): 2.9 min on 16 vCPUs (Intel Xeon)", "notes_on_the_results": {"notes": ["Its formation energy is from distorted bcc Eu (space group Cmme, antiferromagnetic in the lowest state that our search found in r²SCAN0), hcp Cd (space group P6_3/mmc) and black P (space group Cmce; measured enthalpies usually start from red P or else from white P, which lies higher)."]}}, {"method": "r²SCANh", "program": "our DFT code", "values": {"formation energy": -0.775}, "magnetic_order": "ferromagnetic, undecided", "vCPU_hours": 3.1, "longest_run": "Our DFT code, r²SCANh single point (10 atoms, 72 k-points, spin-polarised): 1.8 min on 16 vCPUs (AMD EPYC)", "notes_on_the_results": {"notes": ["Its formation energy is from distorted bcc Eu (space group Cmme, antiferromagnetic in the lowest state that our search found in r²SCANh), hcp Cd (space group P6_3/mmc) and black P (space group Cmce; measured enthalpies usually start from red P or else from white P, which lies higher)."]}}]}, "without_a_value": [{"methods": ["r²SCAN in ABINIT"], "why": "It gave no result. The electrons did not reach self-consistency."}, {"methods": ["SCAN in VASP"], "why": "Our set-up doesn't run it."}, {"methods": ["revTPSS in VASP"], "why": "Our set-up doesn't run it."}, {"methods": ["MS2 in VASP"], "why": "Our set-up doesn't run it."}, {"methods": ["r²SCAN-L in VASP"], "why": "Our set-up doesn't run it."}, {"methods": ["OFR2 in VASP"], "why": "Our set-up doesn't run it."}]}